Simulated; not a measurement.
{"formula": "Cu3PS4", "space_group": "Pmn2_1", "property": "barrier to an ion's migration", "of": {"ion": "Cu", "charge": 1, "mechanism": "vacancy", "path": "the easiest that leads in all three directions"}, "method": {"name": "r²SCAN in a supercell, on paths from nudged elastic bands in the learned potential PET-MAD", "program": "The DFT code, with UPET 0.3.1 and ASE 3.30 for the paths"}, "notes": ["The barrier is the least energy, above the lowest form of one isolated vacancy, at which the hops that were found join into one network in three directions. The energy to make the vacancy, its binding to other defects, and zero-point motion are left out.", "The supercell has 64 atoms and repeats every 11.3 Å, with the crystal's lattice held. The vacancy is made by removing Cu⁺, against a uniform background charge, so no polaron goes with it.", "The potential's own values and the size corrections come from structures that the learned potential PET-MAD relaxed and DFT didn't. The potential was trained on r²SCAN, and has no notion of charge.", "Each energy has its own size correction, for the strain between the defect and its periodic copies, which the potential finds in a cell of 256 atoms.", "An element's sites are numbered in the order in which the structure lists them.", "Fixed settings of the search for hops, unless a run says otherwise: BFGS relaxes the defect's forms to 0.015 eV/Å or for 150 steps, whichever comes first. A band starts with 5 to 9 images between its ends, and has springs of 1 eV/Å² and the improved tangent. FIRE moves it to 0.3 eV/Å or for 25 steps, and then, with its top image climbing and looser limits for the others, to 0.04 eV/Å or for 80 steps. A band that passes a resting place is split there. A top image that hasn't settled is then moved on its own, by BFGS. A hop is given up if its ends relax to other places, if over 0.12 eV/Å is left on its top image, or if an atom jumps over 2.2 Å between images. In a larger cell BFGS relaxes each form and saddle to 0.01 eV/Å or for 110 steps, with a saddle kept from moving along its band. Any band still running 120 minutes into the search is stopped, and so is any relaxation at 180 minutes.", "Fixed settings of DFT's correction of a hop: it takes up to 10 quasi-Newton steps, which start from the potential's force constants and move no atom over 0.2 Å. They end once the next is predicted to change the energy by under 0.02 eV, or 0.06 after the last that is allowed, and that change is added. A saddle whose first forces reach 0.15 eV/Å (rms) is also tested by a step off it, if any step is left.", "The remaining notes are on the crystal's structure and ground state.", "r²SCAN puts Cu's and Ag's filled d levels too high, so such a compound's gap is typically 0.6 to 1.1 eV too narrow, and can close."], "caution": "Some of these results are doubtful; see the notes after them.", "values": {"barrier_in_all_three_directions_eV": 0.82, "hops_calculated_in_DFT": [{"between": "Cu2 and Cu1", "length_Å": 3.51, "direction": "along ⟨120⟩", "saddle_above_the_lowest_form_eV": 0.7}, {"between": "Cu2 and Cu1", "length_Å": 3.63, "saddle_above_the_lowest_form_eV": 0.8}, {"between": "Cu2 and Cu2", "length_Å": 3.74, "saddle_above_the_lowest_form_eV": 0.82}, {"between": "Cu2 and Cu1", "length_Å": 3.71, "saddle_above_the_lowest_form_eV": 0.83}, {"between": "Cu2 and Cu1", "length_Å": 3.77, "direction": "along ⟨120⟩", "saddle_above_the_lowest_form_eV": 0.86}], "energy_above_the_lowest_form_eV": {"Cu2": 0.0, "Cu1": 0.03}, "neighbours_of_the_moving_ion": {"at_the_limiting_saddle": "2 S at 2.13 to 2.17 Å, 2 more S at 2.62 to 2.88 Å and 2 P at 3.13 to 3.43 Å", "nearest_other_atom_there": "Cu at 2.51 Å", "nearest_S_there_had_they_not_moved": "1.93 to 1.99 Å", "nearest_S_when_it_is_on_its_lattice_site": "4 at 2.28 Å"}, "size_correction_in_the_barrier_eV": -0.01, "by_the_learned_potential_alone": {"barrier_in_all_three_directions_eV": 0.77, "energies_along_the_limiting_hop_without_size_correction_eV": [0.01, 0.17, 0.55, 0.79, 0.69, 0.53, 0.38, 0.2, 0.01], "limiting_hop_bows_by_Å": 0.7}}, "structure": {"cell": {"a": 7.22, "b": 6.291, "c": 6.038}, "sites": [["Cu", "2a", 0, 0.1514, 0], ["Cu", "4b", 0.2471, 0.3248, 0.4924], ["P", "2a", 0, 0.8256, 0.5027], ["S", "2a", 0, 0.1355, 0.6231], ["S", "2a", 0, 0.8213, 0.158], ["S", "4b", 0.2372, 0.668, 0.6183]], "relaxed_in": "r²SCAN", "starting_structure": "a measured one from the Crystallography Open Database"}, "ground_state": {"method": "r²SCAN", "program": "dft", "energy_above_hull_meV_per_atom": 0, "magnetic_order": "none"}, "notes_on_the_results": {"notes": ["As the potential relaxes it, without DFT, the vacancy is lowest at Cu1. It is 0.01 eV higher at Cu2.", "For the lowest vacancy, the other form and 2 of the other saddles, DFT's energy is that of a structure which the potential relaxed and DFT didn't, since DFT's forces on it were already small.", "On the potential's vacancy and saddle, r²SCAN found forces of 0.06 eV/Å (rms). Relaxing the saddle in r²SCAN moved atoms by up to 0.12 Å. That took 1 step for the saddle.", "The easiest path, which crosses the crystal in the ac plane, takes 0.80 eV, by a calculation that rests partly on structures which only the potential relaxed.", "In the supercell the potential has 0.74 eV for the saddle that limits its own easiest path, and on the same structures, with no atom moved, a second potential, PET-OMat, has 0.72 eV.", "The search follows a limited number of forms and hops, and can miss a lower path. Of 11 candidate hops, 9 were followed to a saddle."]}, "run_times": {"this_property": ["The learned potential PET-MAD, relaxations and nudged elastic bands for a vacancy's hops (63 atoms, at least 9 paths, minima and saddles relaxed again with 255 atoms): 4.9 min on 16 vCPUs (Intel Xeon).", "The learned potential PET-MAD, finite-difference Hessian to precondition DFT's steps, 7 runs (63 atoms): 41 to 55 s each on 4 vCPUs (AMD EPYC), summing to 5.5 min.", "r²SCAN single point, 10 runs (63 atoms, 1 k-point, charged cell): 14 to 42 s each on 4 vCPUs (Intel Xeon), summing to 4.8 min.", "Together these used 2.0 vCPU-hours."]}}